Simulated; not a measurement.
{"formula": "UO2Br", "space_group": "Cmcm", "property": "electric field gradients and quadrupole couplings", "method": {"name": "r²SCAN+rVV10", "program": "dft", "known_error": "In our tests on 74 crystals, none a known magnet or with a U, 83 quadrupole couplings lay typically 10% from the measured ones, but small ones can be far off, and in four salts with nearly degenerate d orbitals Fe's Mössbauer splittings were mostly 1.6 to 3 times too large."}, "notes": ["The gradients are for atoms at rest. Vzz is the tensor's principal value of largest size. A coupling is the size of eQVzz/h, for the isotope's tabulated quadrupole moment Q (Stone, IAEA, INDC(NDS)-0833, 2021). A site's number counts its element's sites in the structure's order.", "Spin–orbit coupling is left out, which can move the gradients at and beside U. In our tests it moved some heavy elements' by next to nothing, and Bi's in Bi₂Se₃ by over half.", "The gradients are those of the magnetic state, whose order, uneven filling of the orbitals or slight distortion can give a site a gradient or an asymmetry that the structure's symmetry forbids. Where it makes a site's atoms differ, the largest is given. An NQR line leaves out the hyperfine field of that order, which would split it.", "The remaining notes are on the crystal's structure and ground state.", "A partly filled 5f shell has several states in r²SCAN, and a calculation can end in one that is up to 0.1 eV per atom above the lowest, with another gap and another ranking of the magnetic orders.", "The ground state's moments on uranium are the spins alone, without the orbital moments that spin–orbit coupling brings. The real moments on uranium, and their order, may be quite different, or they may vanish.", "r²SCAN puts the filled 5f levels of uranium too high and the empty ones too low, so the real gap may be much wider than r²SCAN's, as it was by 1.5 to 2 eV in our tests of three dioxides.", "With spin–orbit coupling a gap in r²SCAN+rVV10 is usually too narrow, so it needn't be nearer the real one than the gap without.", "r²SCAN+rVV10 can choose the wrong magnetic order, or give one to a crystal that really has none."], "caution": "The crystal's structure or ground state is in some doubt; see the notes after the results.", "structure": {"cell": {"a": 4.114, "b": 20.158, "c": 4.001}, "sites": [["U", "4c", 0, 0.078, 0.25], ["O", "4c", 0, 0.5778, 0.25], ["O", "4c", 0, 0.9641, 0.25], ["Br", "4c", 0, 0.8143, 0.25]], "relaxed_in": "r²SCAN+rVV10", "starting_structure": "a measured one from the Crystallography Open Database"}, "values": {"sites": {"U": {"Vzz_1e21_V_per_m2": null}, "O1": {"Vzz_1e21_V_per_m2": 2.85, "asymmetry": 0.38, "isotope": "17O", "quadrupole_coupling_size_MHz": 1.76, "highest_NQR_line_MHz": 0.515}, "O2": {"Vzz_1e21_V_per_m2": -1.86, "asymmetry": 0.3, "isotope": "17O", "quadrupole_coupling_size_MHz": 1.15, "highest_NQR_line_MHz": 0.339}, "Br": {"Vzz_1e21_V_per_m2": -13.6, "asymmetry": 0.19, "Vzz_axis": "along a", "isotope": "79Br", "quadrupole_coupling_size_MHz": 102, "highest_NQR_line_MHz": 51.2}}}, "ground_state": {"method": "r²SCAN+rVV10", "program": "dft", "energy_above_hull_meV_per_atom": 0, "magnetic_order": "antiferromagnetic"}, "notes_on_the_results": {"notes": ["In 10²¹ V/m², Vzz comes out as +36.6 (asymmetry 0.17) at U. That isn't given as a value, since the f shell may be partly filled, and this calculation can't be relied on for which of its orbitals are filled.", "By Löwdin's projections, Br's p orbital along the axis of Vzz holds 1.85 electrons, and the two across it 1.71 each on average. These counts move charge from anions to cations, so they compare only between sites with like neighbours, and to about 0.03 electron. In our tests an imbalance of under 0.2 electron followed the gradient poorly.", "The remaining notes are on the crystal's structure and ground state.", "In its magnetic order, a distortion shifts atoms by up to 0.06 Å, which is averaged out in the structure that is given."]}, "run_times": {"this_property": ["r²SCAN+rVV10 single point with electric field gradients (16 atoms, 120 k-points, spin-polarised): 68 s on 16 vCPUs (AMD EPYC).", "r²SCAN+rVV10 single point (16 atoms, 120 k-points, spin-polarised): 70 s on 16 vCPUs (AMD EPYC).", "Together these used 37 vCPU-minutes."]}}